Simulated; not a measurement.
{"formula": "CsRbI2", "space_group": "P4/mmm", "property": "Bader charges", "method": {"name": "r²SCAN+rVV10, with Bader's analysis of the density", "program": "our DFT code", "known_error": "In our tests on over 100 crystals, our DFT code's and VASP's mean charges of an element differed by 0.01 e in the median, and by about 0.3 e at most, in perchlorates, where our DFT code's match a calculation with all the electrons."}, "notes": ["A Bader charge is not an oxidation state: in a salt it's usually smaller, and in an alloy it also counts how the atoms share the space.", "Our own script averages the atoms' charges, and gives any maximum of the density on a bond between two like atoms of a non-metal or metalloid to those atoms.", "The values leave out spin–orbit coupling.", "The remaining notes are on the crystal's structure and ground state.", "The gap of a halide in r²SCAN+rVV10 is typically 25 to 35% too narrow, by our tests.", "With spin–orbit coupling a gap in r²SCAN+rVV10 is usually too narrow, so it needn't be nearer the real one than the gap without."], "values": {"mean_charges_e": {"Cs": 0.8, "Rb": 0.83, "I": -0.81}, "mean_basin_volumes_Å3": {"Cs": 38.6, "Rb": 30.0, "I": 54.0}}, "structure": {"cell": {"a": 4.447, "c": 8.933}, "sites": [["Cs", "1a", 0, 0, 0], ["Rb", "1b", 0, 0, 0.5], ["I", "2h", 0.5, 0.5, 0.2594]], "relaxed_in": "r²SCAN+rVV10", "starting_structure": "a calculated one from the Alexandria database"}, "ground_state": {"method": "r²SCAN+rVV10", "program": "our DFT code", "energy_above_hull_meV_per_atom": 3, "magnetic_order": "none"}, "run_times": {"this_property": ["Our DFT code, r²SCAN+rVV10 single point with Bader charges (4 atoms, 216 k-points): 22 s on 4 vCPUs (Intel Xeon)."]}}